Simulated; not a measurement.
{"formula": "K3Na2TlCl6", "space_group": "C2/m", "property": "relaxed structure and formation energy", "method": {"name": "r²SCAN+rVV10", "program": "our DFT code"}, "notes": ["A learned potential took the relaxation's first steps, and DFT finished it. No distortion of lower symmetry was looked for, except any that an order of spins or orbitals brings, so the crystal may be unstable against one.", "The values with spin–orbit coupling rest on a further run, with no atom moved. All the others leave it out. In our tests on six compounds, our DFT code and VASP differed by 0.01 eV per atom on average in the coupling's effect on the formation energy.", "The hull is built from a list of measured and predicted phases of these elements, in the same method. Most of those were relaxed by a learned potential and then loosely by DFT, which in a few left the potential's cell as it was.", "Without spin–orbit coupling, which lowers free atoms of Tl, Pb, Bi and Po, the cohesive energy is too high.", "A label such as K1 counts that element's sites, in the structure's order.", "The formation energy is relative to bcc K, bcc Na, hcp Tl and Cl₂ molecules.", "Our list of phases has no other structure of this formula, so none was compared.", "Without spin–orbit coupling, the gap in r²SCAN+rVV10 of a halide of Tl or Pb is typically about 10% too narrow.", "With spin–orbit coupling a gap in r²SCAN+rVV10 is usually too narrow, so it needn't be nearer the real one than the gap without."], "structure": {"cell": {"a": 18.53, "b": 4.27, "c": 8.62, "beta": 102.38}, "sites": [["K", "2a", 0, 0, 0], ["K", "4i", 0.3384, 0, 0.6649], ["Na", "4i", 0.328, 0, 0.1565], ["Tl", "2c", 0, 0, 0.5], ["Cl", "4i", 0.1716, 0, 0.6098], ["Cl", "4i", 0.1721, 0, 0.0729], ["Cl", "4i", 0.4873, 0, 0.2352]], "relaxed_in": "r²SCAN+rVV10", "before_relaxation": {"source": "a calculated one from the Alexandria database", "space_group": "C2/m", "cell": {"a": 19.017, "b": 4.376, "c": 8.797, "beta": 102.95}, "sites": [["K", "2a", 0, 0, 0], ["K", "4i", 0.3362, 0, 0.6672], ["Na", "4i", 0.3283, 0, 0.1574], ["Tl", "2c", 0, 0, 0.5], ["Cl", "4i", 0.1706, 0, 0.6056], ["Cl", "4i", 0.1727, 0, 0.0716], ["Cl", "4i", 0.4897, 0, 0.2365]]}}, "values": {"formation_energy_eV_per_atom": -2.028, "energy_above_hull_meV_per_atom": 34, "cohesive_energy_eV_per_atom": 3.3, "band_gap_eV": 4.37, "gap_is_direct": false, "least_direct_gap_eV": 4.38, "density_g_per_cm3": 2.89, "volume_Å3_per_atom": 27.76, "magnetic_order": "none", "formation_energy_with_spin_orbit_eV_per_atom": -2.014, "band_gap_with_spin_orbit_eV": 4.13, "least_direct_gap_with_spin_orbit_eV": 4.14, "dimensions_of_bonding": 3, "is_polar": false, "nearest_neighbours_Å": {"Na–Cl": 2.82, "K–Cl": 2.99, "Tl–Cl": 3.1}, "neighbours": {"K1": "6 Cl (4 at 2.99 and 2 at 3.11 Å) [KCl₆ octahedron, angles 85 to 95°]", "K2": "6 Cl (1 at 3.02, 2 at 3.15 and 3 at 3.16 Å) [KCl₆ octahedron, angles 84 to 96°]", "Na": "6 Cl at 2.82 to 2.93 Å [NaCl₆ octahedron, angles 86 to 94°]", "Tl": "6 Cl (4 at 3.10 and 2 at 3.12 Å) [TlCl₆ octahedron, angles 82 to 98°]", "Cl1": "2 Na at 2.93 Å, 3 K (1 at 3.02 and 2 at 3.16 Å) and 1 Tl at 3.12 Å", "Cl2": "3 Na (1 at 2.82 and 2 at 2.91 Å) and 3 K (1 at 3.11 and 2 at 3.15 Å)", "Cl3": "1 Na at 2.88 Å, 3 K (2 at 2.99 and 1 at 3.16 Å) and 2 Tl at 3.10 Å"}, "lowest_mixture_of_other_formulas": [{"formula": "KCl", "space_group": "Fm-3m", "share_of_atoms": 0.5, "formation_energy_eV_per_atom": -2.288, "structure_is_from": "the Materials Project"}, {"formula": "NaCl", "space_group": "Fm-3m", "share_of_atoms": 0.333, "formation_energy_eV_per_atom": -2.147, "structure_is_from": "the Materials Project"}, {"formula": "TlCl", "space_group": "Pm-3m", "share_of_atoms": 0.167, "formation_energy_eV_per_atom": -1.214, "structure_is_from": "the Materials Project"}], "energy_above_that_mixture_meV_per_atom": 34}, "notes_on_the_results": {"notes": ["Through its 6 Cl, Na shares edges with 4 Na and 2 Tl. Through its 6 Cl, Tl shares edges with 4 Na and 2 Tl. That count leaves out K.", "No moments survive from a start with parallel spins.", "The band gap is indirect, from the zone-boundary point k = (0, 0, 0.5) to the zone-boundary point k = (1, 0, −0.5). The least direct gap lies at the zone-boundary point k = (1, 0, −0.5). Here k is in the reciprocal axes of the conventional cell."], "on_the_method": {"known_error": "On compounds with a large volume per atom in our tests, it missed measured formation enthalpies by 0.06 eV per atom and volumes by 1.7% on average. Its competing phases and elements may have used any of our builds. Put on one zero, their energies agreed within 0.13 meV per atom in nine of ten, but about one magnetic run in fifty ended in another state."}}, "run_times": {"relaxation_and_ground_state": ["The learned potential PET-MAD, first guess at the structure, which DFT may not use (12 atoms): 11 s on 4 vCPUs (AMD EPYC).", "Our DFT code, r²SCAN+rVV10 single point, 2 runs (12 atoms): 14 s (25 k-points) and 35 s (36 k-points, spin-polarised) on 4 vCPUs (Intel Xeon).", "Our DFT code, r²SCAN+rVV10 relaxation, 2 runs (12 atoms): 6 s (135 k-points, 2 steps) and 8 s (36 k-points, 5 steps) on 16 vCPUs.", "Our DFT code, r²SCAN+rVV10 single point with band energies (12 atoms, 36 k-points, bands at 66 k-points): 11 s on 16 vCPUs (Intel Xeon).", "Our DFT code, r²SCAN+rVV10 single point with band energies (12 atoms, 36 k-points, bands at 10 k-points): 20 s on 4 vCPUs (Intel Xeon).", "Our DFT code, r²SCAN+rVV10+SOC single point with band energies, 2 runs (12 atoms, 25 k-points): 12 s (bands at 11 k-points) and 18 s (with a search for the band edges over many further k-points) on 16 vCPUs (Intel Xeon).", "Together these used 20 vCPU-minutes."]}}